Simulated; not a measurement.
{"formula": "BaNiZn3", "space_group": "Pm-3m", "property": "plasma frequency and Fermi velocity", "method": {"name": "r²SCAN", "program": "The DFT code and BoltzTraP2 26.3.1", "known_error": "In our tests on 28 metals, its plasma frequencies missed the measured ones by 13% in the median and were mostly too high, most of all in the magnets Fe and FeSn, at 1.7 and 2.6 times the measured."}, "notes": ["BoltzTraP2 interpolated the bands from 3080 irreducible k-points. The sums over the Fermi surface are at 300 K, without spin–orbit coupling. The plasma frequency is Drude's, unscreened. All electrons are taken to have one mean free path λ, which isn't calculated. Correlations that make electrons heavier are left out."], "structure": {"cell": {"a": 4.723}, "sites": [["Ba", "1a", 0, 0, 0], ["Ni", "1b", 0.5, 0.5, 0.5], ["Zn", "3c", 0, 0.5, 0.5]], "relaxed_in": "r²SCAN", "starting_structure": "a calculated one from the Alexandria database"}, "values": {"plasma_frequency_eV": 2.72, "rms_fermi_velocity_1e5_m_per_s": 4.6, "resistivity_times_mean_free_path_1e-16_ohm_m2": 33.8}, "ground_state": {"method": "r²SCAN", "program": "dft", "energy_above_hull_meV_per_atom": 35, "magnetic_order": "none"}, "notes_on_the_results": {"notes": ["On their own k-mesh, these sums have 0.28 states per eV and atom at the Fermi level."]}, "run_times": {"this_property": ["r²SCAN single point with band energies, 8 runs (5 atoms, 500 k-points): from 6 s (bands at 40 k-points) to 16 s (bands at 320 k-points) on 4 vCPUs (AMD EPYC), summing to 95 s.", "r²SCAN single point with band energies, 4 runs (5 atoms, 500 k-points): from 5 s (bands at 489 k-points) to 14 s (bands at 1,540 k-points) on 16 vCPUs (AMD EPYC), summing to 41 s.", "BoltzTraP2, band interpolation and Boltzmann transport, 6 runs (5 atoms, 5 bands): from 6 s (204 irreducible k-points) to 2.6 min (3,080 irreducible k-points) on 4 vCPUs (AMD EPYC), summing to 3.5 min.", "Together these used 31 vCPU-minutes."]}}